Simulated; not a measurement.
{"title": "SiHCl₃(g) → SiCl₃* + H*, at the two atoms of one dimer (bare Si and bare Si) on otherwise H-covered Si(001)-2×1", "sort": "dissociative adsorption", "process": "epitaxy on Si from the vapour, or its doping, pretreatment or contamination", "equation": "SiHCl₃(g) → SiCl₃* + H*", "surface": "H-covered Si(001)-2×1: rows of dimers, eight to a cell. Each dangling bond bears H, except at the reacting site. The site is the two atoms of one dimer (Si and Si), which are bare. What it costs to uncover a site isn't counted. In the equation, * marks a group on the surface.", "molecules": ["trichlorosilane"], "series": [{"series": "dissociative adsorption, as the reaction changes (crystal: Si; face: (001)-2×1; cover of the other sites: H; at the two atoms of one dimer (bare Si and bare Si))", "what_changes": "the reaction", "here": "SiHCl₃(g) → SiCl₃* + H*"}, {"series": "dissociative adsorption, as the cover of the other sites changes (reaction: SiHCl₃(g) → SiCl₃* + H*; crystal: Si; face: (001)-2×1; at the two atoms of one dimer (bare Si and bare Si))", "what_changes": "the cover of the other sites", "here": "H"}, {"series": "dissociative adsorption, as the crystal changes (reaction: SiHCl₃(g) → SiCl₃* + H*; face: (001)-2×1; cover of the other sites: H; site: the two atoms of one dimer)", "what_changes": "the crystal", "here": "Si, at the two atoms of one dimer (bare Si and bare Si)"}, {"series": "dissociative adsorption, as the face changes (reaction: SiHCl₃(g) → SiCl₃* + H*; crystal: Si; cover of the other sites: H)", "what_changes": "the face", "here": "(001)-2×1, at the two atoms of one dimer (bare Si and bare Si)"}, {"series": "dissociative adsorption, as the site changes (reaction: SiHCl₃(g) → SiCl₃* + H*; crystal: Si; face: (001)-2×1; cover of the other sites: H)", "what_changes": "the site", "here": "at the two atoms of one dimer (bare Si and bare Si)"}, {"series": "dissociative adsorption, as the site's atoms change (reaction: SiHCl₃(g) → SiCl₃* + H*; crystal: Si; face: (001)-2×1; cover of the other sites: H; site: the two atoms of one dimer)", "what_changes": "the site's atoms", "here": "at the two atoms of one dimer (bare Si and bare Si)"}], "method": {"slab": "The slab has 7 atomic layers, and was built at the bulk's r²SCAN+rVV10 lattice constants. Its lowest two layers are held, as is the underside's ending of H. The top's reconstruction and cover were chosen, and weren't tested against others. For this record DFT relaxed all but the 64 held atoms of the slab's 158 (Si₁₁₂H₄₆), in a periodic cell of 15.37 by 15.37 Å at 90° (2.36 nm²) that is 27.5 Å high.", "dft": "Plane-wave PAW DFT in our DFT code, with a cutoff of 510 eV (around which the plane waves fade out), the single k-point (0.25, 0.25), Gaussian smearing of 0.02 eV and a dipole correction. Each gas is one molecule in a box, at the same cutoff. Structures were converged on r²SCAN+rVV10's own forces, to 0.03 eV/Å unless a doubt says otherwise, by our optimiser, in which a learned potential only chooses the next point. Each energy is then a single point with a search for lower electronic states, magnetic ones included. The values in HSE06-D3(BJ), rev-vdW-DF2 and RPBE are such single points on r²SCAN+rVV10's structures, and not those methods' own minima or saddles. RPBE has no dispersion term, so can put a state that dispersion binds, as it does a large adsorbed molecule, far too high.", "search": "Paths were searched with the potential PET-MAD (PET-MAD-S 1.6, learned from r²SCAN without spin), with D3(BJ) added. From 2 choices of reacting atoms it relaxed 96 poses with the bonds half made, tried to climb from 4 of them to saddles, and drove the bonds from 10 other starts, and found 9 paths, repeats included. 4 of the lowest paths were then tried in DFT. The record gives one that runs downhill from the gas if there is one, and otherwise the lowest, preferring those without side reactions. Each saddle has a negative curvature in DFT, and was followed down on both sides. A lower path, or another reaction altogether, may exist. Any barrier between the gas and the path's start wasn't searched for in DFT.", "clusters": "A value “on a cluster” is the slab's in HSE06-D3(BJ), plus the named method's less HSE06-D3(BJ)'s on H13Cl3Si10, which is cut from each structure around the reacting atoms, with H on its 12 cut bonds. A gas is its own cluster. Those runs are our DFT code's, all-electron and scalar-relativistic, with the functionals in x2c-TZVPPall with added diffuse functions, and with no counterpoise correction. Whatever the cluster leaves out, such as most of a molecule's binding by dispersion, stays the hybrid's. As a test of the cut, the change from r²SCAN+rVV10 to HSE06-D3(BJ) in the barrier differs by 0.00 eV between cluster and slab, or 0% of that value.", "zero_point_terms": "They are harmonic, from the vibrations of 11 atoms at and around the reacting bonds, with all the others held. Each is for r²SCAN+rVV10's own states, and needn't suit a method whose value is between others.", "warnings": "The optimiser's points go through the program's interface for dynamics, which can warn of a trajectory's energy whenever the search jumps to an unrelated structure. A real change of electronic state at a given structure shows against its single point, and is then listed as a doubt."}, "known_errors": ["This sort of step missed our check against measurements. Against 3 measured activation energies of hydrides' and HCl's sticking on Si(001) and Ge(001), with zero-point terms added and the lowest of our mechanisms for each, r²SCAN+rVV10 was off by 0.33 eV on average (98% of their mean size), and too low in each. On the same structures the error was 0.26 eV (77%) in HSE06-D3(BJ), 0.21 eV (62%) in rev-vdW-DF2, 0.19 eV (57%) in RPBE. An apparent activation energy of sticking is only a rough measure of the saddle's energy from the gas.", "In 94 random steps of this kind, a second search with two to four times the tries found a path more than 0.1 eV lower, or one with no barrier, in 6, where barriers averaged 1.0 eV. Six slower ones hadn't ended, and neither search can find a mechanism that wasn't among its routes.", "On our structures, mostly of non-metals, VASP's single points repeated 133 of r²SCAN+rVV10's barriers to 0.008 eV on average (1% of their mean size), and 159 reaction energies to 0.012 eV (1%). A finer k-mesh moved such values by under 0.01 eV on average (under 1%), and by 0.17 eV at most.", "Energies are electronic ones, extrapolated to no smearing, with no zero-point, thermal or entropy terms and no spin–orbit coupling. They hold for this slab and coverage, and the slab's size wasn't varied for this case."], "reacting_bonds": {"site_and_mechanism": "SiCl₃ goes to a surface Si atom and H to the other", "bonds_to_form": ["Si159–Si12", "H163–Si11"], "bonds_to_break": ["Si159–H163"]}, "outcome": "One saddle was found on the path.", "values": [{"quantity": "barrier", "definition": "The energy of the saddle less that of the adsorbed complex. The path itself starts 0.06 eV above the latter, and no barrier between those two was calculated.", "eV": {"r²SCAN+rVV10": 0.32, "HSE06-D3(BJ)": 0.29, "rev-vdW-DF2": 0.36, "RPBE": 0.53, "ωB97M-V on a cluster": 0.44}, "agreement": "The slab's 3 methods with dispersion span 0.07 eV, or 22% of r²SCAN+rVV10's value.", "zero_point_term_to_add_eV": {"r²SCAN+rVV10": -0.02}}, {"quantity": "saddle's energy from the gas", "definition": "The energy of the saddle less that of the reactants apart. It's negative where the saddle lies below the gas's level.", "eV": {"r²SCAN+rVV10": -0.04, "HSE06-D3(BJ)": -0.23, "rev-vdW-DF2": -0.01, "RPBE": 0.68, "ωB97M-V on a cluster": -0.05}, "agreement": "The slab's 3 methods with dispersion agree on the sign, and span 0.22 eV. RPBE, without dispersion, has the opposite sign to r²SCAN+rVV10.", "zero_point_term_to_add_eV": {"r²SCAN+rVV10": -0.02}}, {"quantity": "reverse barrier", "definition": "The energy of the saddle less that of the path's end.", "eV": {"r²SCAN+rVV10": 2.53, "HSE06-D3(BJ)": 2.52, "rev-vdW-DF2": 2.38, "RPBE": 2.26, "ωB97M-V on a cluster": 2.63}, "agreement": "The slab's 3 methods with dispersion span 0.15 eV, or 6% of r²SCAN+rVV10's value.", "zero_point_term_to_add_eV": {"r²SCAN+rVV10": -0.03}}, {"quantity": "largest rise", "definition": "Each method's own largest rise from one state to a later one, between the reactants and the products, among the states that it calculated. In r²SCAN+rVV10 it's from the adsorbed complex to the saddle.", "eV": {"r²SCAN+rVV10": 0.32, "HSE06-D3(BJ)": 0.29, "rev-vdW-DF2": 0.36, "RPBE": 0.68, "ωB97M-V on a cluster": 0.44}, "agreement": "The slab's 3 methods with dispersion span 0.07 eV, or 22% of r²SCAN+rVV10's value.", "zero_point_term_to_add_eV": {"r²SCAN+rVV10": -0.02}}, {"quantity": "adsorption energy", "definition": "The energy of the adsorbed complex less that of the reactants apart. It's negative where the gas binds, before it reacts. Only places near the reacting sites were searched.", "eV": {"r²SCAN+rVV10": -0.36, "HSE06-D3(BJ)": -0.52, "rev-vdW-DF2": -0.37, "RPBE": 0.15, "ωB97M-V on a cluster": -0.5}, "agreement": "The slab's 3 methods with dispersion agree on the sign, and span 0.16 eV, or 44% of r²SCAN+rVV10's value. RPBE, without dispersion, has the opposite sign to r²SCAN+rVV10.", "zero_point_term_to_add_eV": {"r²SCAN+rVV10": 0.01}}, {"quantity": "reaction energy", "definition": "The energy of the path's end less that of the reactants apart. It's negative where the step releases energy. The product is the minimum in which this path ends, and may not be the lowest.", "eV": {"r²SCAN+rVV10": -2.56, "HSE06-D3(BJ)": -2.75, "rev-vdW-DF2": -2.38, "RPBE": -1.58, "ωB97M-V on a cluster": -2.68}, "agreement": "The slab's 3 methods with dispersion agree on the sign, and span 0.37 eV, or 14% of r²SCAN+rVV10's value. RPBE, without dispersion, has the same sign as r²SCAN+rVV10.", "zero_point_term_to_add_eV": {"r²SCAN+rVV10": 0.01}}], "rate_constants": {"about": "log₁₀ of rates in s⁻¹ over one saddle at one site, by harmonic transition-state theory. Each takes its method's energies, and r²SCAN+rVV10's quantum vibrations of the atoms that the zero-point terms cover, with those under 50 cm⁻¹ raised to that. The spread is that of the methods with dispersion. It isn't the whole error, since tunnelling, other paths, anharmonic motion and the other atoms' entropy are left out. None is given where a barrier is too low for the theory, or from a molecule that the method binds by under 3kT. They haven't been checked against measurements, and aren't rates of growth or etching.", "tables": [{"of": "From the gas over the saddle. It's for a free site and an ideal gas at 1 Torr, and holds while adsorbed molecules mostly desorb again. None is given where they would mostly fill the site.", "rates": [{"celsius": 400, "log10_per_second": {"r²SCAN+rVV10": 1.0, "HSE06-D3(BJ)": 2.5, "rev-vdW-DF2": 0.8, "RPBE": -4.3, "ωB97M-V on a cluster": 1.1}, "spread_in_decades": 1.7}, {"celsius": 600, "log10_per_second": {"r²SCAN+rVV10": 1.1, "HSE06-D3(BJ)": 2.2, "rev-vdW-DF2": 1.0, "RPBE": -3.0, "ωB97M-V on a cluster": 1.2}, "spread_in_decades": 1.2}, {"celsius": 800, "log10_per_second": {"r²SCAN+rVV10": 1.2, "HSE06-D3(BJ)": 2.1, "rev-vdW-DF2": 1.1, "RPBE": -2.1, "ωB97M-V on a cluster": 1.3}, "spread_in_decades": 1.0}, {"celsius": 1000, "log10_per_second": {"r²SCAN+rVV10": 1.4, "HSE06-D3(BJ)": 2.1, "rev-vdW-DF2": 1.2, "RPBE": -1.5, "ωB97M-V on a cluster": 1.4}, "spread_in_decades": 0.9}]}, {"of": "From the adsorbed complex over the saddle. The molecule can desorb instead, so this doesn't rank gases by how readily they react.", "rates": [{"celsius": 400, "log10_per_second": {"r²SCAN+rVV10": 9.7, "HSE06-D3(BJ)": 9.9, "rev-vdW-DF2": 9.3, "RPBE": null, "ωB97M-V on a cluster": 8.8}, "spread_in_decades": 1.1}, {"celsius": 600, "log10_per_second": {"r²SCAN+rVV10": 10.2, "HSE06-D3(BJ)": 10.3, "rev-vdW-DF2": 9.9, "RPBE": null, "ωB97M-V on a cluster": 9.5}, "spread_in_decades": 0.8}, {"celsius": 800, "log10_per_second": {"r²SCAN+rVV10": 10.5, "HSE06-D3(BJ)": 10.6, "rev-vdW-DF2": 10.3, "RPBE": null, "ωB97M-V on a cluster": 9.9}, "spread_in_decades": 0.7}, {"celsius": 1000, "log10_per_second": {"r²SCAN+rVV10": 10.7, "HSE06-D3(BJ)": 10.8, "rev-vdW-DF2": 10.5, "RPBE": null, "ωB97M-V on a cluster": 10.2}, "spread_in_decades": 0.6}]}, {"of": "Backwards from the path's end over the saddle.", "rates": [{"celsius": 400, "log10_per_second": {"r²SCAN+rVV10": -5.7, "HSE06-D3(BJ)": -5.6, "rev-vdW-DF2": -4.5, "RPBE": -3.7, "ωB97M-V on a cluster": -6.4}, "spread_in_decades": 1.9}, {"celsius": 600, "log10_per_second": {"r²SCAN+rVV10": -1.3, "HSE06-D3(BJ)": -1.3, "rev-vdW-DF2": -0.5, "RPBE": 0.2, "ωB97M-V on a cluster": -1.9}, "spread_in_decades": 1.4}, {"celsius": 800, "log10_per_second": {"r²SCAN+rVV10": 1.4, "HSE06-D3(BJ)": 1.4, "rev-vdW-DF2": 2.1, "RPBE": 2.6, "ωB97M-V on a cluster": 0.9}, "spread_in_decades": 1.2}, {"celsius": 1000, "log10_per_second": {"r²SCAN+rVV10": 3.2, "HSE06-D3(BJ)": 3.2, "rev-vdW-DF2": 3.8, "RPBE": 4.3, "ωB97M-V on a cluster": 2.8}, "spread_in_decades": 1.0}]}]}, "notes": ["HSE06-D3(BJ)'s values, and those on a cluster that build on them, are less sure, since the program warned of the surface before the step and the adsorbed complex (dispersion reference change)."], "states": {"about": "All of these are r²SCAN+rVV10's, unless a key names another method. An atom's number is its place in the cell, and a bonded neighbour is any atom within about 1.3 times the sum of the covalent radii, which at a saddle can be a mere contact. Energies count from the surface before the step, with any arriving gas far away. An imaginary wavenumber is from DFT's curvature along a direction that the optimiser's model gave, so its size is a lower limit. Stiff vibrations are the harmonic ones above 1300 cm⁻¹, of the atoms around the reacting bonds alone. Bader's charges are left out where their basins were doubtful, and on a slab with covalent bonds between like atoms, where their signs can mislead. Löwdin's are on another scale, and are too positive by the electrons that their orbitals miss, as their mean shows. A slab's gap and edges are those of the whole thin slab at its k-points, surface states and underside included, so they aren't the material's own. Those points omit Γ, so they can overstate even the slab's gap, and serve only to compare states. Where a molecule has no bound empty level, its LUMO is a state of its box. The dipole is the whole cell's, and is positive where its positive end is on top.", "in_order": [{"state": "the surface before the step", "is": "a minimum", "bonded_neighbours_Å": {"Si11": "Si12 2.30, Si23 2.38, Si27 2.38", "Si12": "Si11 2.30, Si28 2.33, Si24 2.33"}, "loewdin_charges_e": {"Si11": -0.14, "Si12": 0.22, "mean of all atoms": 0.04}, "gap_eV": {"r²SCAN+rVV10": 1.17, "HSE06-D3(BJ)": 1.56}, "band_edges_from_the_vacuum_eV": {"r²SCAN+rVV10": {"highest_filled": -5.15, "lowest_empty": -3.97}, "HSE06-D3(BJ)": {"highest_filled": -5.33, "lowest_empty": -3.77}}, "dipole_e_Å": 0.14}, {"state": "the arriving gas", "is": "a molecule of SiHCl₃", "lengths_Å": {"Si159–H163": 1.47}, "stiff_vibrations_per_cm": [2303], "bonded_neighbours_Å": {"Si159": "H163 1.47, Cl162 2.03, Cl160 2.03, Cl161 2.03", "H163": "Si159 1.47"}, "loewdin_charges_e": {"Si159": 1.09, "H163": -0.08, "mean of all atoms": 0.07}, "homo_lumo_gap_eV": {"r²SCAN+rVV10": 7.45, "HSE06-D3(BJ)": 8.21}}, {"state": "the adsorbed complex", "is": "a minimum off the path, the lowest that was found with the gas whole, which may lie at another site", "energy_eV": -0.36, "lengths_Å": {"Si159–H163": 1.46, "Cl160–Si12": 3.04, "Si159–Si12": 3.9}, "stiff_vibrations_per_cm": [2307], "bonded_neighbours_Å": {"Si12": "Si11 2.32, Si28 2.33, Si24 2.33", "Si159": "H163 1.46, Cl162 2.02, Cl161 2.03, Cl160 2.06", "Cl160": "Si159 2.06", "H163": "Si159 1.46"}, "loewdin_charges_e": {"Si12": 0.24, "Si159": 1.07, "Cl160": -0.19, "H163": -0.09, "mean of all atoms": 0.04}, "gap_eV": {"r²SCAN+rVV10": 1.33, "HSE06-D3(BJ)": 1.73}, "dipole_e_Å": 0.21}, {"state": "the path's start", "is": "a minimum", "energy_eV": -0.3, "lengths_Å": {"Si159–Si12": 4.07, "H163–Si11": 2.15, "Si159–H163": 1.5}}, {"state": "the saddle", "is": "a saddle", "energy_eV": -0.04, "lengths_Å": {"Si159–Si12": 3.07, "H163–Si11": 1.7, "Si159–H163": 1.58}, "angles_deg": {"H163–Si159–Si12": 78, "Si159–H163–Si11": 121}, "imaginary_wavenumber_per_cm": 120, "stiff_vibrations_per_cm": [1640], "bonded_neighbours_Å": {"Si11": "H163 1.70, Si23 2.35, Si27 2.35, Si12 2.36, Si159 2.85", "Si12": "Si11 2.36, Si28 2.38, Si24 2.38", "Si159": "H163 1.58, Cl162 2.03, Cl160 2.03, Cl161 2.07, Si11 2.85", "H163": "Si159 1.58, Si11 1.70"}, "loewdin_charges_e": {"Si11": 0.25, "Si12": -0.21, "Si159": 1.06, "H163": -0.07, "mean of all atoms": 0.04}, "gap_eV": {"r²SCAN+rVV10": 1.56, "HSE06-D3(BJ)": 1.99}, "dipole_e_Å": 0.11}, {"state": "the path's end", "is": "a minimum", "energy_eV": -2.56, "lengths_Å": {"Si159–Si12": 2.34, "H163–Si11": 1.49, "Si159–H163": 4.02}, "stiff_vibrations_per_cm": [2169], "bonded_neighbours_Å": {"Si11": "H163 1.49, Si23 2.36, Si27 2.36, Si12 2.41", "Si12": "Si159 2.34, Si28 2.36, Si24 2.36, Si11 2.41", "Si159": "Cl161 2.05, Cl160 2.05, Cl162 2.06, Si12 2.34", "H163": "Si11 1.49"}, "loewdin_charges_e": {"Si11": 0.17, "Si12": -0.03, "Si159": 0.92, "H163": -0.04, "mean of all atoms": 0.04}, "gap_eV": {"r²SCAN+rVV10": 1.97, "HSE06-D3(BJ)": 2.42}, "dipole_e_Å": 0.0}]}, "structures": {"about": "Positions in Å of the reacting groups and the atoms that hold them, with the vacuum along +z. The slab is periodic in its plane, so two bonded atoms may be printed a cell apart. The minima and saddles are r²SCAN+rVV10's.", "the path's start": "Si11 8.76 7.69 14.57; Si12 10.99 7.69 15.23; Si23 7.80 5.72 13.76; Si24 11.41 5.82 13.81; Si27 7.80 9.65 13.75; Si28 11.41 9.55 13.81; Si159 7.94 7.71 17.92; Cl160 8.94 6.02 18.43; Cl161 6.12 7.74 18.80; Cl162 8.99 9.36 18.42; H163 7.72 7.70 16.45", "the saddle": "Si11 8.68 7.69 14.64; Si12 10.96 7.69 15.22; Si23 7.80 5.71 13.74; Si24 11.42 5.81 13.81; Si27 7.80 9.67 13.74; Si28 11.42 9.56 13.81; Si159 8.89 7.69 17.48; Cl160 9.77 5.94 18.01; Cl161 7.15 7.69 18.59; Cl162 9.76 9.44 18.00; H163 7.98 7.69 16.19", "the path's end": "Si11 8.41 7.69 14.99; Si12 10.82 7.70 14.95; Si23 7.80 5.77 13.77; Si24 11.43 5.75 13.77; Si27 7.80 9.61 13.77; Si28 11.42 9.63 13.75; Si159 11.85 7.81 17.05; Cl160 12.91 6.10 17.48; Cl161 10.52 8.13 18.57; Cl162 13.22 9.35 17.09; H163 7.89 7.69 16.39"}, "run_times": ["relaxations with the learned potential PET-MAD and D3(BJ) (158 atoms): 36 s on 8 vCPUs (Intel Xeon).", "search for the step's paths with the learned potential PET-MAD and D3(BJ) (163 atoms): 2,547 s on 16 vCPUs (AMD EPYC).", "r²SCAN+rVV10 relaxation in our DFT code, with the learned potential PET-MAD choosing the steps, 4 runs (158 to 163 atoms): 67 to 190 s each on 16 vCPUs (AMD EPYC, Intel Xeon).", "r²SCAN+rVV10 single point in our DFT code, with a search for lower electronic states, 7 runs (158 to 163 atoms): 158 to 371 s each on 16 vCPUs (AMD EPYC, Intel Xeon).", "r²SCAN+rVV10 relaxation of a molecule in our DFT code, with the learned potential PET-MAD choosing the steps (5 atoms): 15 s on 8 vCPUs (AMD EPYC).", "r²SCAN+rVV10 single point of a molecule in our DFT code, with a search for lower electronic states (5 atoms): 18 s on 8 vCPUs (AMD EPYC).", "r²SCAN+rVV10 search for saddles and their ends in our DFT code, with the learned potential PET-MAD choosing the steps (163 atoms): 1,920 s on 16 vCPUs (AMD EPYC).", "rev-vdW-DF2 single point of a molecule in our DFT code, with a search for lower electronic states (5 atoms): 12 s on 8 vCPUs (AMD EPYC).", "RPBE single point of a molecule in our DFT code, with a search for lower electronic states (5 atoms): 7 s on 8 vCPUs (AMD EPYC).", "HSE06-D3(BJ) single point of a molecule in our DFT code, with a search for lower electronic states (5 atoms): 16 s on 8 vCPUs (AMD EPYC).", "rev-vdW-DF2 single point in our DFT code, with a search for lower electronic states (158 atoms): 67 s on 16 vCPUs (AMD EPYC).", "RPBE single point in our DFT code, with a search for lower electronic states (158 atoms): 57 s on 16 vCPUs (AMD EPYC).", "HSE06-D3(BJ) single point in our DFT code, with a search for lower electronic states (158 atoms): 22 s on one H200.", "rev-vdW-DF2 single points on 3 structures in our DFT code, with a search for lower electronic states (163 atoms): 306 s on 16 vCPUs (AMD EPYC).", "RPBE single points on 3 structures in our DFT code, with a search for lower electronic states (163 atoms): 405 s on 16 vCPUs (Intel Xeon).", "HSE06-D3(BJ) single points on 3 structures in our DFT code, with a search for lower electronic states (163 atoms): 62 s on one H200.", "r²SCAN+rVV10 force constants by finite differences in our DFT code, 4 runs (158 to 163 atoms): 352 to 1,128 s each on 16 vCPUs (AMD EPYC).", "r²SCAN+rVV10 force constants by finite differences in our DFT code (5 atoms): 65 s on 8 vCPUs (AMD EPYC).", "single points of a molecule or a capped cluster in HSE06-D3(BJ), ωB97M-V, r²SCAN+rVV10, in a triple-zeta basis, in our DFT code, 5 runs (5 to 26 atoms): 5 to 77 s each on 8 vCPUs (AMD EPYC, Intel Xeon)."]}